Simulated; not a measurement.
{"formula": "Sc6Cu2Zn", "space_group": "Immm", "property": "orbital make-up of the electronic states", "method": {"name": "r²SCAN, with Löwdin's projections of the states", "program": "our DFT code", "known_error": "In our tests on 61 crystals, our DFT code and VASP agreed within 0.05 eV on a centre and 1 point on a share nine times in ten, but another choice of orbitals often changes a share by 10 to 60% of itself, and typically moves a centre by 0.1 eV, or by 0.3 for an early metal's d and 0.7 for a metal's p."}, "notes": ["Our DFT code projects the states on free atoms' orbitals, made orthogonal by Löwdin's method, and our own script averages over energy, so counts and shares are approximate.", "A shell's centre is the mean energy of the middle 80% of its filled states, over all its element's atoms, and its marks are the means around their 10% and 90% points. Its count includes its share of the bonds, so a formally empty shell has one too.", "In our tests against measurement (in arXiv:1505.05245 and arXiv:2007.11150), r²SCAN put the d states of Zn and Cd 1.6 to 3.2 eV too high.", "Energies are from the Fermi level, and states are counted down to −12 eV, or −17 for Sc 3d and Zn 3d. A shell may have gaps between its marks, so its centre is a mean and needn't be a level. Weight in a distant band can pull a mark far out, and the centre too.", "Densities of states are of both spins, and are converged to about 5%, except beside narrow peaks and in dips. Those at the Fermi level are averaged over about 0.1 eV, so beside a steep edge they take in its tail.", "The rest of the states lies in shells that aren't named, such as most elements' outer s, or in no orbital, as between the atoms. Most metals' empty p shells aren't projected on, so their neighbours' counts and shares take in part of that weight.", "The d shell of Sc is wide enough to take in part of the neighbours' states, so its weight in the filled states and at the Fermi level can be too high."], "structure": {"cell": {"a": 8.837, "b": 8.971, "c": 9.187}, "sites": [["Sc", "8l", 0, 0.2148, 0.1758], ["Sc", "8m", 0.2998, 0, 0.2394], ["Sc", "8n", 0.3184, 0.276, 0], ["Cu", "4e", 0.1406, 0, 0], ["Cu", "4i", 0, 0, 0.3715], ["Zn", "2b", 0, 0.5, 0.5], ["Zn", "2d", 0.5, 0, 0.5]], "relaxed_in": "r²SCAN", "starting_structure": "a calculated one from the Alexandria database"}, "values": {"filled_shells": {"Sc 3d": {"electrons_per_atom": 1.9, "centre_eV": -1.19, "lower_mark_eV": -3.7, "upper_mark_eV": -0.2}, "Cu 3d": {"electrons_per_atom": 9.7, "centre_eV": -3.65, "lower_mark_eV": -4.1, "upper_mark_eV": -3.0}, "Zn 3d": {"electrons_per_atom": 9.9, "centre_eV": -7.0, "lower_mark_eV": -7.2, "upper_mark_eV": -6.8}}, "states_at_the_fermi_level_per_eV_per_atom": 0.76, "mean_states_per_eV_per_atom_in_ranges_from_the_fermi_level": {"−1.5 to 0 eV": 0.83, "−0.3 to 0 eV": 1.01, "0 to 0.3 eV": 0.75, "0 to 1.5 eV": 1.27}, "shares_at_the_fermi_level_percent": {"Sc 3d": 73, "Cu 3d": 2, "the rest": 24}, "states_at_the_fermi_level_per_eV_per_atom_of_its_element": {"Sc 3d": 0.84, "Cu 3d": 0.08, "Zn 3d": 0.012}}, "ground_state": {"method": "r²SCAN", "program": "our DFT code", "energy_above_hull_meV_per_atom": 40, "magnetic_order": "none"}, "notes_on_the_results": {"notes": ["Within 1.5 eV of the Fermi level the density of states, per eV and atom and averaged over about 0.1 eV, is highest (1.62) at +1.20 eV. Within 1.5 eV of the Fermi level it is lowest (0.41) at the lower end of that range."]}, "run_times": {"this_property": ["Our DFT code, r²SCAN single point with density of states (18 atoms, 6×6×6 k-mesh, 11×11×11 k-mesh for the density of states): 73 s on 16 vCPUs (AMD EPYC)."]}}